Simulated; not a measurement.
{"formula": "CoAsS", "space_group": "Pca2_1", "property": "surface energy and band edges", "of": {"face": "(1 0 0)", "termination": "AsS, with 2 Co at 0.66 Å beneath it as cut"}, "method": {"name": "r²SCAN on a slab, with HSE06 for the band edges that are marked so", "program": "dft", "known_error": "In our tests on ten faces, ionisation energies were on average 0.4 eV off in HSE06 and 0.8 in r²SCAN, and up to 1.1 and 1.7 too low (MgO), and seven faces' affinities 0.3 and 0.4 eV off on average, and up to 0.9 and 1.2; the surface energy is untested."}, "notes": ["The slab has no spin, so any moment that Co would take up at the face is left out.", "The band edges are the crystal's own, and leave out the face's states in the gap.", "The cut breaks 6.5 Co–As (2.35 Å) and 6.5 Co–S (2.28 Å) bonds per nm², for the two new faces together.", "The slab is bare and stoichiometric. A learned potential (PET-OMat) chose its cut and starting positions, from which r²SCAN relaxed it, with its middle held. A reconstruction may have been missed.", "The remaining notes are on the crystal's structure and ground state.", "A real form can lie above another if it is made at high pressure or temperature. DFT can also misrank two forms, as r²SCAN puts rutile above anatase, and hcp Co above bcc.", "The gap in r²SCAN is typically 20 to 30% too narrow, by our tests."], "caution": "Some of these results are doubtful; see the notes after them.", "structure": {"cell": {"a": 5.561, "b": 5.567, "c": 5.556}, "sites": [["Co", "4a", 0.0051, 0.2408, 0], ["As", "4a", 0.1198, 0.6305, 0.1178], ["S", "4a", 0.1175, 0.1307, 0.3808]], "relaxed_in": "r²SCAN", "starting_structure": "a measured one from the Crystallography Open Database", "slab": {"atoms": 36, "thickness_A": 16.7, "surface_cell": {"a": 5.56, "b": 5.57, "gamma": 90.0}}}, "values": {"surface_energy_J_per_m2": 1.19, "ionisation_energy_eV": 5.65, "electron_affinity_eV": 4.54, "ionisation_energy_hse06_eV": 5.97, "electron_affinity_hse06_eV": 4.2, "gap_at_face_eV": 0.33, "filled_surface_states_above_valence_top_eV": 0.49, "empty_surface_states_below_conduction_bottom_eV": 0.29, "tensile_surface_stress_averaged_over_directions_N_per_m": -0.3, "outer_atoms_move_out_from_slab_middle_A": {"S": -0.07, "As": -0.07}}, "ground_state": {"method": "r²SCAN", "program": "dft", "energy_above_hull_meV_per_atom": 6, "magnetic_order": "none"}, "notes_on_the_results": {"notes": ["The band edges in HSE06 rest on its gap for the crystal, of 1.77 eV. If this gap lies between the filled and the empty d levels of Co, HSE06 may overstate it, since in pyrite it sets such levels over 1 eV farther apart than GW does (Zhang and Jiang, 2021, Front. Chem. 9, 747972).", "The remaining notes are on the crystal's structure and ground state.", "The crystal lies 6 meV per atom above another structure of this formula, one from the Materials Project in space group Pmn2_1."]}, "run_times": {"this_property": ["The learned potential PET-OMat, first guess at the structure, which DFT may not use (12 atoms): 8 s on 4 vCPUs (AMD EPYC).", "The learned potential PET-OMat, screening and relaxations of candidate slabs, 3 runs (at most 128 atoms): from 39 s (1 face) to 4.3 min (12 faces) on 16 vCPUs, summing to 5.8 min.", "r²SCAN relaxation in a fixed cell (24 atoms, 9 k-points, cell with vacuum, 4 steps): 30 s on 4 vCPUs (AMD EPYC).", "r²SCAN relaxation in a fixed cell, 6 runs (cell with vacuum): from 13 s (24 atoms, 9 k-points, 5 steps) to 61 s (36 atoms, 49 k-points, 4 steps) on 16 vCPUs (AMD EPYC), summing to 2.9 min.", "r²SCAN single point, 7 runs: from 13 s (12 atoms, 80 k-points) to 38 s (24 atoms, 16 k-points, cell with vacuum) on 4 vCPUs (AMD EPYC), summing to 2.8 min.", "r²SCAN single point, 8 runs: from 20 s (36 atoms, 16 k-points, cell with vacuum) to 87 s (36 atoms, 100 k-points, cell with vacuum) on 16 vCPUs (AMD EPYC), summing to 5.7 min.", "r²SCAN single point with band energies, 2 runs (36 atoms, 36 k-points, cell with vacuum): 61 s (bands at 28 k-points) and 71 s (bands at 38 k-points) on 16 vCPUs (AMD EPYC).", "r²SCAN single point with band energies, 2 runs (12 atoms, bands at 1 k-point): 10 s (36 k-points) and 13 s (5×5×5 k-mesh) on 4 vCPUs (AMD EPYC).", "HSE06 single point with band energies (12 atoms, 5×5×5 k-mesh, bands at 8 k-points): 59 s on 16 vCPUs (AMD EPYC).", "HSE06 single point, 3 runs (24 atoms, cell with vacuum): from 41 s (9 k-points) to 79 s (16 k-points) on 16 vCPUs (AMD EPYC), summing to 2.7 min.", "Together these used 5.7 vCPU-hours.", "These runs were for 3 cuts of its faces together."]}}